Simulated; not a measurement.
{"formula": "LuPt3", "space_group": "Pm-3m", "property": "relaxed structure and ground state", "method": {"name": "r²SCAN", "program": "VASP 6.6.1", "in_general": "The crystal is relaxed with density functional theory in VASP, a plane-wave PAW code, using r²SCAN, a meta-GGA functional, with spin. DFT starts from a learned potential's guess (PET-MAD or PET-OMat) where that lies near the starting structure, and from the starting structure too where the guess goes far. A few collinear magnetic orders are tried wherever a moment survives, and the relaxation keeps the starting symmetry unless such an order lowers it. All this is at 0 K, for perfectly ordered crystals, without zero-point energy, spin–orbit coupling, a Hubbard U or long-range dispersion forces. VASP gives the energies, forces and stresses, and our own optimiser moves the atoms and the cell, with the stress corrected for the finite cutoff."}, "structure": {"cell": {"a": 4.056}, "sites": [["Lu", "1a", 0, 0, 0], ["Pt", "3c", 0, 0.5, 0.5]], "relaxed_in": "r²SCAN", "starting_structure": "a measured one from the Crystallography Open Database", "before_relaxation": {"space_group": "Pm-3m", "cell": {"a": 4.027}, "sites": [["Lu", "1a", 0, 0, 0], ["Pt", "3c", 0, 0.5, 0.5]]}}, "values": {"volume_Å3_per_atom": 16.68, "density_g_per_cm3": 18.92, "formation_energy_eV_per_atom": -1.109, "cohesive_energy_eV_per_atom": 6.43, "band_gap_eV": 0.0, "magnetic_order": "none"}, "measured": ["Measured at an unlisted temperature: a = 4.027 Å (Erdmann and Keller, Journal of Solid State Chemistry 7, 40, 1973; COD 1523563). The relaxed volume is 2.2% larger."], "notes_on_the_results": {"notes": ["Relaxed LuPt₃: space group Pm-3m, 4 atoms in the primitive cell, 16.68 Å³ per atom, 18.92 g/cm³", "Neighbours: Lu has 12 Pt at 2.87 Å [cuboctahedron]. Pt has 4 Lu at 2.87 Å and 8 Pt at 2.87 Å [cuboctahedron].", "Formation energy: −1.109 eV per atom, from hcp Lu (space group P6_3/mmc, ferromagnetic in r²SCAN, unlike the real metal; the moments lower it by about 25 meV per atom) and fcc Pt (space group Fm-3m).", "Cohesive energy: 6.43 eV per atom, from free atoms. The elements' own are Lu 4.31, Pt 5.65. These all leave out spin–orbit coupling, which usually lowers a free atom's energy more than a bound one's, and so would probably lower the crystal's cohesive energy.", "Magnetism: no moments. No lower state came from starting with parallel or opposed spins.", "Band gap (r²SCAN): none, so it is a metal. The density of states at the Fermi level, averaged over about 0.1 eV, is 0.73 per eV per atom."]}, "run_times": {"this_calculation": ["VASP, r²SCAN single point, 10 runs (light settings): from 31 s (4 atoms, 5×5×5 k-mesh, spin-polarised) to 7.0 min (8 atoms, 6×6×6 k-mesh, spin-polarised) on 4 vCPUs, summing to 27 min.", "The learned potential PET-OMat, finite-difference Hessian to precondition DFT's relaxation, 2 runs (4 atoms): 10 s each on 4 vCPUs (AMD EPYC).", "VASP, r²SCAN relaxation (4 atoms, 500 k-points, 2 steps): 3.1 min on 4 vCPUs (AMD EPYC).", "VASP, r²SCAN relaxation (4 atoms, 13×13×13 k-mesh, 2 steps): 2.4 min on 16 vCPUs (AMD EPYC).", "VASP, r²SCAN single point with band energies (4 atoms, 686 k-points, bands at 78 k-points): 2.4 min on 4 vCPUs (AMD EPYC).", "Together these used 2.8 vCPU-hours."]}}